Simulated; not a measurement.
{"formula": "VMnFe6", "space_group": "Pm-3", "property": "optical response and colour of a metal", "method": {"name": "r²SCAN", "program": "dft", "known_error": "In our tests on 21 metals, its reflectance near 633 nm missed the measured one by 4 percentage points in the median, but by 19 to 28 in copper, TiN and AuAl₂, and in an earlier test by 38 in VN."}, "notes": ["The spectrum is that of independent particles, without local fields or spin–orbit coupling. The free electrons' damping isn't calculated, but taken as 0.1 eV. The transitions between bands are smeared by 0.1 eV, and their lifetimes, which would smooth peaks and dips, are left out.", "A reflectance is a flat surface's at normal incidence, and the colour is that of its mirror reflection in daylight. They and ε are means over polarisations. The film is free-standing and has that mean ε, and the sunlight is AM1.5G. The sphere is far smaller than the wavelength, and a value for a range is a mean over photon energy. The dip is the lowest clear local minimum from 390 to 750 nm, and its place is only rough.", "These are the figures of the magnetic order that is given, and can change much with that order. The plasma energy and colour can be far off if the moments are false.", "The lowest plasmon is taken as the first energy at which ε₁ rises through zero with an ε₂ under 2, or under 5 if that zero is sharp. The strongest peak of energy loss can lie far higher. Over 8 eV ε₁ often grazes zero, so the plasmon can be many eV wide, and another zero could have counted. Its energy hasn't been tested against measurement.", "The remaining notes are on the crystal's structure and ground state.", "r²SCAN puts the magnetic metals Cr, Fe and Co too low in energy beside many of their compounds, so one that has been made can seem unstable, most of all where that element is among its competing phases.", "r²SCAN can give a metal moments that are too large, or that the real one lacks, and can choose the wrong order."], "structure": {"cell": {"a": 4.608}, "sites": [["V", "1a", 0, 0, 0], ["Mn", "1b", 0.5, 0.5, 0.5], ["Fe", "6f", 0.2509, 0, 0.5]], "relaxed_in": "r²SCAN", "starting_structure": "a calculated one from the Alexandria database"}, "values": {"unscreened_plasma_energy_of_free_electrons_eV": 3.34, "lowest_plasmon_eV": 11.64, "interband_onset_eV": null, "reflectance_percent": {"450 nm": 56, "550 nm": 57, "633 nm": 59, "650 nm": 59}, "permittivity_at_633_nm": {"ε1": 1.7, "ε2": 30}, "dip_in_reflectance": {"wavelength_nm": 400, "reflectance_percent": 53}, "interband_ε2": {"0.5 eV": 44, "0.75 eV": 36, "1 eV": 37, "1.25 eV": 37, "1.5 eV": 43, "2 eV": 30, "3 eV": 19, "5 eV": 8.0}, "colour_CIELAB": {"L*": 80, "a*": 3, "b*": 1, "C*": 3}, "sunlight_absorbed_by_an_opaque_piece_percent": 41, "daylight_through_a_10_nm_film_percent": 17, "absorption_of_a_small_sphere_in_water_um2_per_um3": {"400 to 700 nm": 11, "700 to 1350 nm": 3.2}, "mean_interband_ε2_from_800_to_2500_nm": 39}, "ground_state": {"method": "r²SCAN", "program": "dft", "energy_above_hull_meV_per_atom": 118, "magnetic_order": "ferrimagnetic"}, "notes_on_the_results": {"notes": ["The mean ε₁ first rises through zero at 0.54 eV, but with an ε₂ of 49 that is too damped to count as a plasmon. The lowest zero that is sharp, or has little loss, is the plasmon at 11.64 eV.", "Up to 8 eV, the mean ε₂ of the transitions between bands has a local peak of 44 at 1.5 eV. It is already over 1 at 0.3 eV, the lowest energy that is looked at, so no onset is given. A clear window, in which it stays under 1 just above the plasmon, is looked for only where the plasmon lies under 5 eV.", "The absorption of a small sphere of it in water has no strong, clear peak between 0.5 and 5 eV, but rises to 64 μm² per μm³ by 5 eV. The sphere's plasmon needs ε₁ near −3.5 and a small ε₂."]}, "run_times": {"this_property": ["r²SCAN single point with independent-particle optics (8 atoms, 1,024 k-points, 141 bands, k·p interpolation between the k-points, spin-polarised): 2.4 min on 4 vCPUs (AMD EPYC)."]}}